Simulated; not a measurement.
{"material": "amorphous Si₀.₆Zr₀.₄O₁.₇₁N₀.₁₉ on 4H-SiC", "family": "amorphous insulators on GaN and silicon carbide", "design": {"channel": "4H-SiC", "host": "Si", "guest": "Zr", "share": 0.4, "nitrogen": 0.1}, "what": "one cell of amorphous Si₀.₆Zr₀.₄O₁.₇₁N₀.₁₉", "formula": "Zr15N8O64Si23", "method": "Quenched from the melt with the learned potential PET-MAD, which also gave the vibrations, and relaxed with its cell in r²SCAN (our DFT code). The gap with vibrations is from one snapshot, so its difference from the gap at rest is noisy. A gap is at Γ. It passes over one filled level for every 20 anions, and up to as many empty ones that are spread over fewer than ten atoms. The optical permittivity is from r²SCAN in VASP.", "check_against_measurements": {"summary": "Barriers for holes were compared with 18 photoemission values from three groups, mostly of simple oxides on GaN. A change of insulator within one group's values was 0.63 eV off, against 1.03 eV for predicting no change, but among the metal oxides alone it was hardly better than predicting no change. Barriers for electrons failed the same check (1.6 eV off, no better than no change), and oxynitrides, the interface's own dipole and the other properties are unchecked.", "properties": {"barrier for holes": {"bar": "missed, with an error in a change of 0.63 eV, where 0.5 was allowed and predicting no change gives 1.03", "least_change_taken_as_resolved": "0.65 eV"}}, "failed": {"barrier for electrons": "an error in a change of 1.63 eV, against a bar of 0.50 and 1.60 for predicting no change"}}, "known_limit": "Against 12 measured cases on GaN and SiC, ten of this method's conduction edges were within about 0.8 eV, as often high as low. MgO's was about 3 eV too low, and that of an oxide of Al and Ti 1.5 eV too high. So a change in the barrier for electrons between insulators was no better than predicting none.", "caveats": ["By our own rule, a cell is partly crystallised if its cations' strongest Bragg peak is over half a perfect crystal's. Glassy ones have 0.15 to 0.4 of it, and some lie between.", "The hybrid's gaps of these glasses can miss those of real films by about 2 eV either way. Silica's is 9.9 eV against a measured 8.9 (Afanas'ev and Stesmans, 2000), and MgO's barriers on GaN are 2.3 eV for holes and 0.1 for electrons, against a measured 1.2 and 2.8 (Supardan and colleagues, 2019)."], "quench_ps": 13.8, "partly_crystallised": false, "density_g_cm3": 3.557, "optical_permittivity_zz": 3.318, "gap_ev": {"r2scan": 4.101, "hse06": 5.158, "dielectric_dependent_pbe0": 6.399, "dielectric_dependent_pbe0_with_vibrations": 5.971}, "cations": {"Si": {"anions_around": 4.0, "median_bond_angstrom": 1.633}, "Zr": {"anions_around": 6.2, "median_bond_angstrom": 2.137}}, "largest_force_left_ev_angstrom": 0.049, "structure_from_learned_potential": {"lattice_angstrom": [[11.363, 0.0, 0.0], [0.0, 11.363, 0.0], [0.0, 0.0, 11.363]], "sites_fractional": [["Zr", 0.8161, 0.6823, 0.0322], ["O", 0.7471, 0.756, 0.1754], ["O", 0.6918, 0.4752, 0.3602], ["Zr", 0.5668, 0.7987, 0.4597], ["Si", 0.0987, 0.7923, 0.43], ["Zr", 0.9009, 0.065, 0.1314], ["O", 0.9984, 0.3307, 0.8966], ["Si", 0.4532, 0.5586, 0.1092], ["Si", 0.4119, 0.5218, 0.4558], ["O", 0.7242, 0.9868, 0.2275], ["Si", 0.8268, 0.4505, 0.3911], ["O", 0.3785, 0.8576, 0.4241], ["O", 0.5919, 0.4659, 0.7738], ["Si", 0.3163, 0.1157, 0.2982], ["Si", 0.0457, 0.5614, 0.1409], ["Si", 0.3237, 0.4112, 0.7071], ["O", 0.9016, 0.7028, 0.5866], ["O", 0.3779, 0.4385, 0.1159], ["Si", 0.0306, 0.6655, 0.6392], ["O", 0.7248, 0.5653, 0.9448], ["O", 0.3793, 0.9039, 0.6718], ["O", 0.3118, 0.1132, 0.6141], ["N", 0.4853, 0.5805, 0.9618], ["Zr", 0.2281, 0.3634, 0.1236], ["O", 0.9958, 0.6969, 0.1487], ["O", 0.2042, 0.2624, 0.9826], ["Si", 0.1445, 0.5436, 0.4124], ["O", 0.2712, 0.2915, 0.4747], ["O", 0.1154, 0.9074, 0.5181], ["O", 0.3227, 0.5238, 0.7941], ["O", 0.5384, 0.1218, 0.6549], ["O", 0.2157, 0.0637, 0.3869], ["N", 0.4048, 0.2882, 0.735], ["O", 0.6141, 0.3598, 0.9565], ["Zr", 0.5849, 0.2873, 0.7714], ["Zr", 0.4283, 0.2523, 0.5398], ["O", 0.8895, 0.371, 0.2915], ["O", 0.3284, 0.8597, 0.0623], ["O", 0.3034, 0.7364, 0.8769], ["O", 0.5734, 0.5177, 0.1772], ["Si", 0.9064, 0.3626, 0.1504], ["O", 0.7431, 0.2244, 0.6808], ["O", 0.5892, 0.3407, 0.5784], ["N", 0.6201, 0.2818, 0.2332], ["Zr", 0.7036, 0.0336, 0.6064], ["Zr", 0.647, 0.2219, 0.064], ["O", 0.3899, 0.6641, 0.1786], ["O", 0.5079, 0.9282, 0.8451], ["O", 0.2855, 0.5444, 0.3945], ["O", 0.2761, 0.2307, 0.2287], ["Si", 0.0625, 0.2428, 0.9882], ["O", 0.6132, 0.9802, 0.4527], ["O", 0.979, 0.9135, 0.1507], ["Si", 0.5883, 0.4179, 0.2813], ["O", 0.7018, 0.1842, 0.4588], ["O", 0.7316, 0.9947, 0.7731], ["Zr", 0.0052, 0.068, 0.4523], ["O", 0.4364, 0.1386, 0.3846], ["O", 0.0605, 0.2085, 0.5407], ["N", 0.1646, 0.8045, 0.2931], ["O", 0.824, 0.3793, 0.5157], ["N", 0.1421, 0.5207, 0.0341], ["O", 0.4747, 0.4177, 0.3756], ["Si", 0.2596, 0.8574, 0.9383], ["N", 0.9576, 0.8028, 0.3726], ["O", 0.0897, 0.4297, 0.4763], ["O", 0.4865, 0.639, 0.4689], ["O", 0.1028, 0.5303, 0.2714], ["O", 0.0393, 0.3033, 0.1269], ["Si", 0.7212, 0.2897, 0.5546], ["Si", 0.0159, 0.8096, 0.8548], ["Si", 0.7926, 0.9477, 0.8904], ["Zr", 0.2858, 0.9639, 0.5252], ["O", 0.2985, 0.9905, 0.8928], ["O", 0.1206, 0.8472, 0.9434], ["Si", 0.1499, 0.3184, 0.5442], ["Zr", 0.3476, 0.8216, 0.2431], ["O", 0.0165, 0.1126, 0.0061], ["Si", 0.4979, 0.8414, 0.7326], ["O", 0.3873, 0.4556, 0.5824], ["Si", 0.6055, 0.5006, 0.9107], ["O", 0.0352, 0.5518, 0.7237], ["O", 0.946, 0.1086, 0.2976], ["O", 0.7727, 0.0486, 0.9952], ["Si", 0.6555, 0.8628, 0.1874], ["O", 0.1902, 0.3669, 0.6755], ["O", 0.5165, 0.1485, 0.909], ["Si", 0.8633, 0.7094, 0.4476], ["O", 0.9305, 0.9219, 0.8534], ["N", 0.1161, 0.6633, 0.5063], ["O", 0.6003, 0.8561, 0.6345], ["O", 0.7575, 0.8187, 0.9405], ["O", 0.5486, 0.8331, 0.2807], ["O", 0.8243, 0.2556, 0.0988], ["O", 0.4832, 0.7011, 0.7548], ["Zr", 0.4611, 0.9948, 0.0234], ["O", 0.0683, 0.7761, 0.7254], ["O", 0.5457, 0.0983, 0.1388], ["O", 0.8905, 0.5767, 0.3977], ["Si", 0.3981, 0.6338, 0.8493], ["Zr", 0.4018, 0.0816, 0.7683], ["Si", 0.023, 0.8097, 0.2338], ["O", 0.8681, 0.0227, 0.5419], ["O", 0.3565, 0.0074, 0.2118], ["O", 0.9585, 0.687, 0.9102], ["Zr", 0.6116, 0.1045, 0.3207], ["O", 0.5749, 0.879, 0.0704], ["N", 0.9144, 0.4995, 0.0888], ["O", 0.7285, 0.7444, 0.4389], ["Zr", 0.0251, 0.5047, 0.8975]]}, "structure_after_r2scan": {"lattice_angstrom": [[11.662, 0.026, 0.07], [0.026, 11.239, 0.017], [0.07, 0.017, 11.221]], "sites_fractional": [["Zr", 0.8185, 0.6789, 0.0356], ["O", 0.7449, 0.7508, 0.1791], ["O", 0.6892, 0.4788, 0.3571], ["Zr", 0.5683, 0.797, 0.4572], ["Si", 0.096, 0.7944, 0.4282], ["Zr", 0.9006, 0.066, 0.133], ["O", 0.9994, 0.3278, 0.8963], ["Si", 0.4493, 0.559, 0.1099], ["Si", 0.4097, 0.5217, 0.454], ["O", 0.725, 0.985, 0.2247], ["Si", 0.8203, 0.4543, 0.3913], ["O", 0.3784, 0.8563, 0.4241], ["O", 0.5924, 0.4685, 0.7743], ["Si", 0.3234, 0.1168, 0.2957], ["Si", 0.045, 0.5594, 0.1413], ["Si", 0.3233, 0.4093, 0.7087], ["O", 0.9049, 0.7067, 0.5886], ["O", 0.372, 0.4403, 0.1126], ["Si", 0.031, 0.6665, 0.6383], ["O", 0.7217, 0.5666, 0.9492], ["O", 0.3793, 0.9016, 0.6722], ["O", 0.3173, 0.1118, 0.6107], ["N", 0.4848, 0.5837, 0.9622], ["Zr", 0.2257, 0.3659, 0.1235], ["O", 0.994, 0.6943, 0.1533], ["O", 0.2006, 0.2623, 0.983], ["Si", 0.1472, 0.5413, 0.4126], ["O", 0.2746, 0.2907, 0.4758], ["O", 0.1134, 0.9097, 0.5174], ["O", 0.3226, 0.5217, 0.7978], ["O", 0.5375, 0.1215, 0.6532], ["O", 0.2286, 0.0594, 0.3854], ["N", 0.4043, 0.2867, 0.735], ["O", 0.6111, 0.3613, 0.959], ["Zr", 0.5799, 0.2886, 0.7734], ["Zr", 0.4301, 0.2529, 0.536], ["O", 0.8857, 0.3721, 0.2941], ["O", 0.33, 0.8588, 0.0615], ["O", 0.3029, 0.7364, 0.8755], ["O", 0.5662, 0.5178, 0.1769], ["Si", 0.9068, 0.3616, 0.152], ["O", 0.7347, 0.2262, 0.6835], ["O", 0.5852, 0.3427, 0.5773], ["N", 0.6222, 0.2821, 0.2305], ["Zr", 0.6979, 0.0331, 0.6079], ["Zr", 0.6523, 0.2206, 0.0614], ["O", 0.3876, 0.6645, 0.1833], ["O", 0.5053, 0.927, 0.845], ["O", 0.2853, 0.5446, 0.3945], ["O", 0.2784, 0.2315, 0.2268], ["Si", 0.0629, 0.241, 0.9899], ["O", 0.6122, 0.9804, 0.4523], ["O", 0.9734, 0.9102, 0.1446], ["Si", 0.588, 0.4182, 0.2809], ["O", 0.6988, 0.1853, 0.4581], ["O", 0.7334, 0.9878, 0.7726], ["Zr", 0.9997, 0.0644, 0.46], ["O", 0.4412, 0.1426, 0.3783], ["O", 0.0689, 0.2024, 0.5449], ["N", 0.1605, 0.8079, 0.2891], ["O", 0.8148, 0.3835, 0.5182], ["N", 0.1389, 0.5208, 0.0319], ["O", 0.4744, 0.4156, 0.3752], ["Si", 0.2603, 0.8591, 0.9381], ["N", 0.9578, 0.8075, 0.374], ["O", 0.0947, 0.4262, 0.4779], ["O", 0.485, 0.6384, 0.4642], ["O", 0.105, 0.5257, 0.2708], ["O", 0.0375, 0.3017, 0.13], ["Si", 0.7145, 0.2916, 0.555], ["Si", 0.0195, 0.8112, 0.8568], ["Si", 0.7989, 0.9484, 0.89], ["Zr", 0.2834, 0.9605, 0.5279], ["O", 0.299, 0.9929, 0.8915], ["O", 0.1239, 0.8496, 0.9427], ["Si", 0.1551, 0.3144, 0.5466], ["Zr", 0.342, 0.8228, 0.2451], ["O", 0.0183, 0.1095, 0.0086], ["Si", 0.4948, 0.8398, 0.7316], ["O", 0.3858, 0.4564, 0.5828], ["Si", 0.6048, 0.5043, 0.9126], ["O", 0.0352, 0.5498, 0.7204], ["O", 0.9478, 0.1049, 0.3009], ["O", 0.7783, 0.0531, 0.9925], ["Si", 0.6563, 0.8609, 0.1846], ["O", 0.1931, 0.3652, 0.679], ["O", 0.5176, 0.1496, 0.9076], ["Si", 0.8628, 0.7145, 0.4498], ["O", 0.9344, 0.9241, 0.8522], ["N", 0.1146, 0.6633, 0.504], ["O", 0.5964, 0.8557, 0.6339], ["O", 0.7672, 0.8199, 0.9462], ["O", 0.5506, 0.8355, 0.2792], ["O", 0.8261, 0.2557, 0.0998], ["O", 0.48, 0.698, 0.7515], ["Zr", 0.4652, 0.9927, 0.0238], ["O", 0.0708, 0.7765, 0.7253], ["O", 0.5519, 0.0964, 0.1361], ["O", 0.8846, 0.5803, 0.3974], ["Si", 0.397, 0.633, 0.8495], ["Zr", 0.4018, 0.0831, 0.7679], ["Si", 0.0217, 0.8115, 0.2324], ["O", 0.862, 0.0271, 0.545], ["O", 0.3643, 0.0087, 0.2064], ["O", 0.9619, 0.6881, 0.9126], ["Zr", 0.6122, 0.1036, 0.3182], ["O", 0.5795, 0.8757, 0.0655], ["N", 0.9171, 0.4989, 0.0884], ["O", 0.7309, 0.7513, 0.4445], ["Zr", 0.0257, 0.503, 0.8959]]}, "run_times": ["r²SCAN and HSE06 on the channel's crystal in our DFT code (8 atoms): 8 s on 16 vCPUs (Intel Xeon).", "melt, quench and vibrations of the glass with PET-MAD, 6 runs (110 atoms): 1,999 to 2,077 s each on 4 vCPUs (AMD EPYC).", "r²SCAN relaxation of the glass in our DFT code, 6 runs (110 atoms): 209 to 580 s each on 16 vCPUs (Intel Xeon).", "levels of the glass in our DFT code, once with HSE06 and twice with dielectric-dependent PBE0, 6 runs (110 atoms): 206 to 447 s each on 16 vCPUs (AMD EPYC, Intel Xeon).", "melt and quench of the insulator on the channel with PET-MAD, 10 runs (281 atoms): 1,031 to 1,779 s each on 16 vCPUs (AMD EPYC).", "r²SCAN relaxation of the stack in our DFT code, 10 runs (377 atoms): 197 to 498 s each on 16 vCPUs (AMD EPYC, Intel Xeon)."]}